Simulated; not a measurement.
{"formula": "Cs2SnBr6", "space_group": "Fm-3m", "property": "relaxed structure and ground state", "method": {"name": "RPBE", "program": "dft", "in_general": "The crystal is relaxed with density functional theory in a plane-wave PAW code, using RPBE, a GGA functional, with spin. DFT starts from a learned potential's guess (PET-MAD or PET-OMat) where that lies near the starting structure, and from the starting structure too where the guess goes far. A few collinear magnetic orders are tried wherever a moment survives, and the relaxation keeps the starting symmetry unless such an order lowers it. All this is at 0 K, for perfectly ordered crystals, without zero-point energy, spin–orbit coupling, a Hubbard U or long-range dispersion forces."}, "structure": {"cell": {"a": 11.847}, "sites": [["Cs", "8c", 0.25, 0.25, 0.25], ["Sn", "4a", 0, 0, 0], ["Br", "24e", 0.2264, 0, 0]], "relaxed_in": "RPBE", "starting_structure": "a calculated one from the Materials Project", "before_relaxation": {"space_group": "Fm-3m", "cell": {"a": 10.986}, "sites": [["Cs", "8c", 0.25, 0.25, 0.25], ["Sn", "4a", 0, 0, 0], ["Br", "24e", 0.2394, 0, 0]]}}, "values": {"volume_Å3_per_atom": 46.19, "density_g_per_cm3": 3.45, "formation_energy_eV_per_atom": -1.253, "band_gap_eV": 1.69, "least_direct_gap_eV": 1.69, "magnetic_order": "none"}, "notes_on_the_results": {"notes": ["Relaxed Cs₂SnBr₆: space group Fm-3m, 9 atoms in the primitive cell, 46.19 Å³ per atom, 3.45 g/cm³", "Neighbours: Cs has 12 Br at 4.20 Å [CsBr₁₂ cuboctahedron]. Sn has 6 Br at 2.68 Å [SnBr₆ octahedron]. Br has 1 Sn at 2.68 Å and 4 Cs at 4.20 Å.", "Formation energy: −1.253 eV per atom, from bcc Cs (space group Im-3m), grey Sn (space group Fd-3m) and solid Br₂ (space group Cmce).", "Magnetism: no moments survive from a start with parallel spins.", "Band gap (RPBE): 1.69 eV, direct, at Γ."]}, "run_times": {"this_calculation": ["RPBE single point (9 atoms, 3×3×3 k-mesh, spin-polarised): 10 s on 4 vCPUs (AMD EPYC).", "RPBE relaxation, 3 runs (9 atoms): from 6 s (3×3×3 k-mesh, 2 steps) to 13 s (3×3×3 k-mesh, 7 steps) on 4 vCPUs, summing to 25 s.", "RPBE single point with band energies, 2 runs (9 atoms, 3×3×3 k-mesh): 4 s (bands at 2 k-points) and 6 s (bands at 22 k-points) on 4 vCPUs.", "Together these used 3.0 vCPU-minutes."]}}